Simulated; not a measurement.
{"formula": "La2ZnSn2", "space_group": "C2/m", "property": "Bader charges", "method": {"name": "r²SCAN, with Bader's analysis of the density", "program": "our DFT code", "known_error": "In our tests on over 100 crystals, our DFT code's and VASP's mean charges of an element differed by 0.01 e in the median, and by about 0.3 e at most, in perchlorates, where our DFT code's match a calculation with all the electrons."}, "notes": ["Sites are numbered by element in the order of the structure's list, and are given only where an element's atoms differ by 0.05 e or more.", "A Bader charge is not an oxidation state: in a salt it's usually smaller, and in an alloy it also counts how the atoms share the space.", "Our own script averages the atoms' charges, and gives any maximum of the density on a bond between two like atoms of a non-metal or metalloid to those atoms.", "Electrons between the atoms, as in an electride, count as an atom's unless the density has a maximum there.", "The values leave out spin–orbit coupling."], "values": {"mean_charges_e": {"La": 1.36, "Zn": -0.58, "Sn": -1.07}, "charges_of_unlike_sites_e": {"La1": 1.44, "La2": 1.28, "Sn1": -0.93, "Sn2": -1.2}, "mean_basin_volumes_Å3": {"La": 25.4, "Zn": 22.8, "Sn": 34.6}}, "structure": {"cell": {"a": 12.041, "b": 4.692, "c": 11.76, "beta": 120.63}, "sites": [["La", "4i", 0.0613, 0, 0.3535], ["La", "4i", 0.1895, 0, 0.0759], ["Zn", "4i", 0.2238, 0, 0.7255], ["Sn", "4i", 0.3625, 0, 0.4153], ["Sn", "4i", 0.4896, 0, 0.8703]], "relaxed_in": "r²SCAN", "starting_structure": "a calculated one from the Alexandria database"}, "ground_state": {"method": "r²SCAN", "program": "our DFT code", "energy_above_hull_meV_per_atom": 55, "magnetic_order": "none"}, "run_times": {"this_property": ["Our DFT code, r²SCAN single point with Bader charges (10 atoms, 384 k-points): 19 s on 16 vCPUs (AMD EPYC)."]}}